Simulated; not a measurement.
{"formula": "Zn2Mo3O8", "space_group": "P6_3mc", "property": "the band gap as a Kohn–Sham gap plus an explicit derivative discontinuity", "method": {"name": "the GLLB-SC potential, starting from the crystal as relaxed in r²SCAN+U (U = 2.7 eV on Mo)", "program": "GPAW 26.7.0", "run_in": "GLLB-SC", "in_general": "Kuisma and colleagues' potential (2010) models exact exchange, and jumps when an electron is added. It runs self-consistently on the ground state's structure, in any antiferromagnetic order, without spin–orbit coupling. Against measured gaps (Tran and Blaha's list, 2017), at measured cells, ours err by 0.35 eV without bias for 29 common s–p semiconductors. They average 0.8 eV too high for 19 wide-gap insulators, and 0.9 too low for four copper(I) compounds. GPAW gives the levels and the discontinuity, and our own scripts find the band edges. Any check in JDFTx uses pseudopotentials from an atomic solver of our own, since it can't read GPAW's files."}, "values": {"band_gap_in_GLLB-SC_in_eV": 2.71, "excess_of_the_least_direct_gap_over_the_band_gap_in_GLLB-SC_in_eV": 0.01}, "structure": {"cell": {"a": 5.773, "c": 9.91}, "sites": [["Zn", "2b", "1/3", "2/3", 0], ["Zn", "2b", "1/3", "2/3", 0.4318], ["Mo", "6c", 0.1454, 0.8546, 0.6982], ["O", "2a", 0, 0, 0.0554], ["O", "2b", "1/3", "2/3", 0.8039], ["O", "6c", 0.1669, 0.8331, 0.3146], ["O", "6c", 0.4882, 0.5118, 0.5831]], "relaxed_in": "r²SCAN+U (U = 2.7 eV on Mo)", "starting_structure": "a measured one from the Crystallography Open Database"}, "notes_on_the_results": {"notes": ["Band gap in GLLB-SC, by GPAW, on the structure that r²SCAN+U gave: 2.71 eV, indirect, from a point near k = (0.33, 0.19, 0) to M. At their nearest, the two edges' k-points lie 0.23 Å⁻¹ apart. The least direct gap is 2.72 eV, at M. Here k is in the reciprocal axes of the conventional cell.", "The Kohn–Sham levels lie 2.02 eV apart, and the derivative discontinuity raises the empty ones by 0.68 eV.", "Band gap in r²SCAN+U itself, by our DFT code in the ground state: 2.40 eV, direct, at M."]}, "run_times": {"this_calculation": ["GPAW, GLLB-SC ground state and band-edge search (26 atoms, 48 k-points): 14 min on 16 vCPUs (AMD EPYC)."]}}